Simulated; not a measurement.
{"formula": "LaY2Pt", "space_group": "Pnma", "property": "magnetic ground state among collinear orders", "method": {"name": "r²SCAN", "program": "dft", "known_error": "On metals with no moment on V to Ni or in an f shell in our tests, it told rightly whether a magnet has a net moment or is an antiferromagnet in 4 of 7, gave moments to 7 of 18 that have no magnetic order, and made weak magnets' moments several times too large. Its competing phases and elements may have used any of our builds. Put on one zero, their energies agreed within 0.13 meV per atom in nine of ten, but about one magnetic run in fifty ended in another state."}, "notes": ["The moments are spins alone, and a site's is that within a sphere whose radius is about 0.4 of its atom's shortest bond.", "The values with spin–orbit coupling rest on a further run, with no atom moved and the spins started along c. All the others leave it out.", "The polarisation is averaged over about 0.1 eV."], "caution": "Some of these results are doubtful; see the notes after them.", "structure": {"cell": {"a": 7.187, "b": 10.037, "c": 6.588}, "sites": [["La", "4c", 0.0325, 0.25, 0.1373], ["Y", "8d", 0.1696, 0.0654, 0.6769], ["Pt", "4c", 0.3815, 0.25, 0.9296]], "relaxed_in": "r²SCAN", "starting_structure": "a calculated one from the Alexandria database"}, "values": {"magnetic_order": "ferromagnetic", "kind_of_order_is_decided_in_this_method": true, "net_moment_μB_per_formula_unit": 0.8, "magnetisation_T": 0.078, "site_moments_μB": {"La": 0.08, "Y": 0.08}, "spin_polarisation_at_fermi_level_percent": 26, "with_spin_orbit": {"net_spin_moment_μB_per_formula_unit": 0.8}, "without_it_on_the_same_k_points": {"net_spin_moment_μB_per_formula_unit": 0.78}, "list_of_orders": [{"order": "parallel spins", "energy_meV_per_magnetic_atom": 0}, {"order": "no moments", "energy_meV_per_magnetic_atom": 13.5}]}, "ground_state": {"method": "r²SCAN", "program": "dft", "energy_above_hull_meV_per_atom": 23}, "notes_on_the_results": {"notes": ["By their coarse meshes of k-points, the list's energies can be several meV off.", "DFT often gives a metal weak moments that the real one lacks, so this one's may not be real.", "This is the lowest state found from ten collinear starts. The list's distances and energies, per La or Y atom, are from rougher runs with fewer k-points, on the structure relaxed from parallel spins. With the two compared states relaxed and with the full k-points, the best other state lies 9.3 meV per La or Y atom higher. Most of the moment lies outside the spheres of the atoms that count as magnetic, so these energies aren't couplings between those atoms' spins."]}}